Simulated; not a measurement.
{"formula": "RbFe(SeO3)(SeO4)", "space_group": "R-3m", "property": "altermagnetism and spin splitting", "method": {"name": "r²SCAN+U (U = 2.5 eV on Fe)", "program": "dft", "known_error": "Its classing of a given order agreed with a second analysis for all 137 antiferromagnets in our tests, so it is as sure as the calculated order and structure."}, "notes": ["These values belong to the calculated collinear order, which may well not be the real one, and another order would have others.", "The remaining notes are on the crystal's structure and ground state.", "In our tests on oxides, the gap in r²SCAN with a U missed measured ones by 0.5 eV on average, and was about as often too wide as too narrow.", "r²SCAN+U can choose the wrong magnetic order, or give one to a crystal that really has none."], "caution": "The crystal's structure or ground state is in some doubt; see the notes after the results.", "values": {"is_altermagnet": false, "largest_spin_moment_within_a_sphere_μB": 3.99}, "structure": {"cell": {"a": 5.447, "c": 40.867}, "sites": [["Rb", "3a", 0, 0, 0], ["Rb", "3b", 0, 0, 0.5], ["Fe", "6c", 0, 0, 0.0981], ["Se", "6c", 0, 0, 0.2289], ["Se", "6c", 0, 0, 0.385], ["O", "6c", 0, 0, 0.3455], ["O", "18h", 0.1594, 0.8406, 0.791], ["O", "18h", 0.1646, 0.8354, 0.6012]], "relaxed_in": "r²SCAN+U (U = 2.5 eV on Fe)", "starting_structure": "a measured one from the Crystallography Open Database"}, "ground_state": {"method": "r²SCAN+U", "program": "dft", "energy_above_hull_meV_per_atom": 0, "magnetic_order": "antiferromagnetic"}, "notes_on_the_results": {"notes": ["In the calculated order, spins are opposed in 2/3 of the Fe–Fe pairs at 5.45 Å and in 1/3 at 6.42 Å. The real crystal's pattern can be another.", "It isn't an altermagnet, since a translation takes one spin's atoms to the other's, which makes the two spins' bands the same at every k-point. None of the orders that were searched is one.", "The remaining notes are on the crystal's structure and ground state.", "A non-collinear magnetic order, of which none was calculated, is likely to be lower."]}}